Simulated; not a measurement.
{"material": "amorphous SiO₂/largely crystalline HfO₂ with an oxide layer of 75% Nb and 25% Y", "family": "dipole layers between amorphous silica and largely crystalline hafnia", "design": {"dopant": "Y", "codopant": "Nb", "share": 75}, "added_cations_1e14_per_cm2": {"Nb": 5.44, "Y": 1.81}, "method": "Learned potentials made this structure. NEP89 quenched the two films, and PET-MAD relaxed them, and then, with every mass set to 25 u, melted the middle of the stack at 5000 K, held it at 3200 K for 4.5 ps, cooled it to 1400 K in 9 ps and then to 100 K, and relaxed it. r²SCAN at 500 eV (PAW, Γ point, dipole correction) then relaxed it for up to 12 steps, towards 0.12 eV/Å. Atoms tagged 0 stayed where the potentials put them, and those tagged 2 moved as one body. The undoped stacks' and crystalline oxides' values were calculated beforehand in the DFT code, with the same PAW files. A threshold shift is the vacuum step of a blank, which is the same stack with a layer of HfO₂, less this stack's.", "check_against_measurements": "This method missed its check: for six elements, differences between mean shifts were 0.32 V off, where 0.25 was allowed and predicting no change gives 0.44. That supports a large change's direction, and not its size. The other quantities are unchecked. No measured shift was compared for Nb. Measured with Y alone, in other stacks: −0.14 V for 0.1 nm of its oxide, and −0.22 V for 0.7 nm (Zheng et al., IEEE Transactions on Electron Devices, 2022).", "limits": "There is no silicon channel, gate metal or fixed charge, and the layer was put at the interface by hand. The potentials have no explicit long-range electrostatics. PET-MAD's energies favour large dipoles more than r²SCAN's do, so it probably exaggerates differences between layers. The slab's free faces can set its gap. The melt's height is fixed by an assumed volume for each oxide, which the added thickness mostly repeats.", "note": "This is one small glass. Its step scatters from glass to glass by 0.6 to 1.2 V, depending on the layer, so only the mean of many is a prediction. A state's shares are as the DFT code divides it among the atoms, and another division would give other shares.", "zero_of_the_shifts": "The blank only adds HfO₂ to HfO₂, which should shift nothing, yet its vacuum step lies 0.26 ± 0.05 V from that of the stack with no layer, for an unknown cause. So the zero of these shifts is unsure by about that much, and those from the blank were mostly more negative than the measured ones. This layer's mean shift is negative from the blank and positive from the stack with no layer, so the calculation doesn't show which way it moves a threshold.", "threshold_shift_of_all_cells_V": {"mean": -0.268, "standard_error": 0.062, "cells": 126, "mean_from_the_stack_with_no_layer": 0.007}, "r2SCAN": {"vacuum_step_hafnia_less_silica_eV": -1.498, "slab_gap_eV": 3.682, "highest_filled_state_shares": {"Si": 0.0, "O": 0.96, "Hf": 0.04, "Nb": 0.0, "Y": 0.0}, "lowest_empty_state_shares": {"Si": 0.0, "O": 0.31, "Hf": 0.05, "Nb": 0.64, "Y": 0.0}, "threshold_shift_V": 0.125, "largest_force_left_eV_per_angstrom": 0.106, "dopants": {"Nb": {"effective_coordination_number": 4.65, "oxygen_bond_angstrom": 1.912, "share_of_its_oxygens_on_Si": 0.14, "share_of_its_oxygens_on_Hf": 0.79}, "Y": {"effective_coordination_number": 7.38, "oxygen_bond_angstrom": 2.328, "share_of_its_oxygens_on_Si": 0.0, "share_of_its_oxygens_on_Hf": 0.88}}, "Si_O_Si_bridges": 45, "oxygens_on_one_Si": 6, "O_O_bonds": 0}, "structure_from_the_learned_potentials": {"cell_angstrom": [10.5, 10.5, 30.0], "elements": "Si Si Si O Si O Si O O O O Si Si Si Si O O Si O Si Si O O Si O Si O O Si O O Si O Si O Si Si O Si Si Si O O O O O O O O Si O O O O Si O O O O O O O O O O O O O O O O O O Hf Hf O O O O O O O O O Hf O O O O O O O O Hf O O O Hf O Hf O O Hf O Hf Hf Hf O O O Hf O O Hf Hf O O Hf O O Hf Hf O O O Hf Hf O O Hf Hf O Hf O O O O Hf Hf O O Hf O O O Nb Y Nb O O Y Nb O O O O O O O O O Nb O Nb O O O O O Nb", "tags": "10111100011101110101110110100110100001000111000001010100100100000101011121111211211122212221211122121122112222222211222211212111121121211212122111111111111111111111111111", "positions_angstrom": [[2.647, 6.315, 12.865], [4.583, 10.281, 6.317], [4.565, 6.008, 10.685], [10.128, 1.914, 16.68], [0.645, 8.718, 12.09], [8.362, 3.915, 10.274], [7.96, 3.932, 8.703], [3.571, 0.845, 5.559], [2.392, 4.998, 7.821], [3.541, 0.315, 12.667], [5.706, 6.857, 9.869], [8.165, 8.475, 11.781], [2.43, 1.911, 6.076], [3.036, 1.458, 11.633], [5.242, 2.925, 10.591], [2.97, 0.859, 10.116], [4.439, 0.126, 7.92], [1.169, 3.582, 12.788], [9.932, 1.533, 7.576], [8.739, 3.619, 11.829], [7.82, 1.039, 11.204], [4.107, 6.537, 12.151], [4.771, 2.489, 9.098], [2.568, 10.348, 13.868], [5.292, 4.536, 10.701], [3.667, 1.329, 8.722], [3.192, 6.194, 9.85], [2.744, 3.464, 5.648], [8.448, 7.494, 6.874], [9.581, 8.726, 12.658], [4.157, 2.592, 11.717], [3.612, 7.319, 6.604], [2.189, 4.8, 12.512], [7.721, 10.218, 6.136], [0.664, 5.128, 5.956], [2.115, 6.365, 8.653], [6.062, 6.389, 8.343], [8.588, 2.027, 12.24], [2.249, 4.91, 6.196], [8.604, 1.15, 8.429], [9.87, 1.815, 5.972], [1.658, 2.191, 12.081], [0.387, 8.843, 10.464], [8.685, 7.554, 10.538], [9.361, 3.34, 5.634], [0.924, 1.578, 5.507], [7.606, 2.42, 8.244], [9.434, 7.773, 8.152], [8.337, 8.736, 5.834], [10.062, 7.669, 9.623], [4.711, 6.505, 7.483], [6.484, 1.898, 10.869], [7.852, 10.403, 7.748], [2.063, 8.668, 17.163], [9.651, 4.77, 6.378], [9.295, 4.494, 7.951], [0.67, 6.494, 9.399], [6.132, 10.405, 5.79], [3.072, 6.178, 5.548], [7.719, 4.516, 12.697], [4.128, 8.732, 6.018], [7.008, 7.414, 7.568], [8.808, 6.131, 6.044], [6.715, 4.896, 8.332], [2.352, 7.602, 7.614], [1.508, 7.372, 12.292], [8.712, 0.802, 5.392], [1.257, 9.912, 12.981], [2.51, 1.845, 7.703], [8.882, 0.906, 9.971], [7.543, 9.974, 11.54], [10.26, 4.032, 12.132], [8.607, 1.553, 24.534], [2.983, 6.678, 20.487], [8.205, 10.297, 20.434], [4.096, 10.196, 18.858], [1.671, 3.736, 17.214], [8.576, 3.304, 22.58], [8.03, 8.419, 16.693], [6.791, 10.055, 18.795], [0.922, 8.539, 24.608], [4.378, 8.612, 20.913], [4.467, 5.062, 20.952], [1.915, 1.795, 20.193], [4.731, 5.042, 23.064], [8.61, 8.546, 24.544], [8.574, 10.293, 22.588], [4.357, 6.731, 19.005], [5.851, 3.295, 22.768], [3.361, 1.546, 24.546], [8.58, 6.804, 22.578], [7.132, 8.54, 20.746], [0.606, 6.798, 22.778], [3.224, 3.314, 20.488], [10.45, 8.266, 15.052], [9.642, 5.086, 20.853], [3.362, 8.537, 24.534], [7.32, 6.795, 24.16], [4.398, 1.488, 20.904], [9.987, 5.05, 23.065], [9.061, 5.005, 17.204], [6.396, 5.459, 17.055], [7.315, 3.299, 24.16], [3.328, 6.775, 22.586], [5.522, 8.518, 19.22], [0.34, 1.303, 18.978], [9.987, 8.545, 23.077], [3.321, 10.298, 22.589], [3.322, 3.286, 22.58], [3.36, 5.033, 24.54], [9.987, 1.547, 23.072], [0.92, 1.548, 24.602], [0.917, 5.047, 24.598], [7.318, 10.297, 24.168], [3.365, 10.2, 16.775], [7.544, 3.382, 15.346], [0.599, 3.297, 22.782], [2.072, 10.293, 24.177], [6.171, 8.543, 24.592], [0.6, 10.294, 22.794], [8.398, 3.318, 20.456], [5.683, 5.086, 19.087], [6.166, 5.046, 24.589], [9.731, 3.095, 18.888], [8.607, 5.054, 24.531], [8.278, 6.784, 20.514], [3.012, 10.344, 20.538], [9.713, 8.485, 20.96], [1.991, 4.855, 20.233], [2.07, 6.789, 24.171], [8.472, 8.348, 14.603], [5.271, 8.81, 17.079], [4.73, 1.547, 23.07], [1.859, 8.474, 20.93], [6.168, 1.552, 24.593], [9.762, 1.46, 20.873], [7.234, 1.572, 20.512], [4.738, 8.541, 23.067], [8.378, 2.998, 17.092], [5.846, 10.296, 22.783], [9.595, 10.136, 18.937], [2.071, 3.293, 24.169], [5.852, 6.791, 22.769], [7.114, 3.429, 18.667], [2.017, 1.122, 17.438], [6.953, 4.879, 14.402], [0.43, 5.142, 18.554], [6.667, 10.104, 16.61], [1.455, 10.086, 19.258], [7.943, 6.451, 15.161], [5.697, 1.591, 18.888], [0.47, 8.499, 19.496], [9.436, 7.07, 18.8], [5.114, 0.788, 16.606], [6.912, 6.935, 18.885], [7.559, 1.204, 17.21], [7.362, 7.758, 12.952], [1.498, 6.99, 19.077], [3.077, 9.197, 14.879], [0.996, 3.316, 14.382], [2.639, 6.554, 14.45], [1.321, 2.413, 16.064], [2.425, 1.039, 14.984], [7.93, 6.518, 17.205], [7.329, 9.98, 14.854], [7.123, 5.044, 20.56], [4.44, 3.461, 18.882], [5.253, 4.902, 14.256], [0.927, 6.211, 16.643], [1.558, 7.563, 15.706]]}, "structure_after_r2SCAN": {"cell_angstrom": [10.5, 10.5, 30.0], "elements": "Si Si Si O Si O Si O O O O Si Si Si Si O O Si O Si Si O O Si O Si O O Si O O Si O Si O Si Si O Si Si Si O O O O O O O O Si O O O O Si O O O O O O O O O O O O O O O O O O Hf Hf O O O O O O O O O Hf O O O O O O O O Hf O O O Hf O Hf O O Hf O Hf Hf Hf O O O Hf O O Hf Hf O O Hf O O Hf Hf O O O Hf Hf O O Hf Hf O Hf O O O O Hf Hf O O Hf O O O Nb Y Nb O O Y Nb O O O O O O O O O Nb O Nb O O O O O Nb", "tags": "10111100011101110101110110100110100001000111000001010100100100000101011121111211211122212221211122121122112222222211222211212111121121211212122111111111111111111111111111", "positions_angstrom": [[2.61, 6.093, 12.848], [4.583, 10.281, 6.317], [4.558, 5.932, 10.685], [10.045, 1.486, 16.528], [0.614, 8.534, 12.126], [8.318, 3.876, 10.306], [7.96, 3.932, 8.703], [3.571, 0.845, 5.559], [2.392, 4.998, 7.821], [3.512, 0.157, 12.599], [5.696, 6.805, 9.884], [8.142, 8.337, 11.764], [2.43, 1.911, 6.076], [3.01, 1.344, 11.614], [5.231, 2.848, 10.615], [2.969, 0.794, 10.083], [4.439, 0.126, 7.92], [1.095, 3.388, 12.792], [9.932, 1.533, 7.576], [8.65, 3.499, 11.87], [7.795, 0.919, 11.192], [4.07, 6.369, 12.173], [4.771, 2.489, 9.098], [2.596, 10.123, 13.813], [5.278, 4.461, 10.716], [3.667, 1.329, 8.722], [3.185, 6.185, 9.855], [2.744, 3.464, 5.648], [8.448, 7.494, 6.874], [9.548, 8.519, 12.679], [4.125, 2.484, 11.714], [3.612, 7.319, 6.604], [2.12, 4.597, 12.479], [7.721, 10.218, 6.136], [0.664, 5.128, 5.956], [2.115, 6.365, 8.653], [6.062, 6.389, 8.343], [8.555, 1.89, 12.236], [2.249, 4.91, 6.196], [8.604, 1.15, 8.429], [9.87, 1.815, 5.972], [1.606, 2.028, 12.045], [0.38, 8.731, 10.507], [8.676, 7.437, 10.511], [9.361, 3.34, 5.634], [0.924, 1.578, 5.507], [7.606, 2.42, 8.244], [9.434, 7.773, 8.152], [8.337, 8.736, 5.834], [10.051, 7.602, 9.617], [4.711, 6.505, 7.483], [6.449, 1.779, 10.867], [7.852, 10.403, 7.748], [2.166, 8.125, 17.076], [9.651, 4.77, 6.378], [9.295, 4.494, 7.951], [0.658, 6.438, 9.371], [6.132, 10.405, 5.79], [3.072, 6.178, 5.548], [7.591, 4.25, 12.829], [4.128, 8.732, 6.018], [7.008, 7.414, 7.568], [8.808, 6.131, 6.044], [6.715, 4.896, 8.332], [2.352, 7.602, 7.614], [1.47, 7.182, 12.336], [8.712, 0.802, 5.392], [1.232, 9.727, 13.004], [2.51, 1.845, 7.703], [8.862, 0.844, 9.96], [7.554, 9.844, 11.522], [10.175, 3.901, 12.208], [8.398, 0.968, 24.483], [2.841, 6.114, 20.426], [8.05, 9.722, 20.388], [3.984, 9.658, 18.817], [1.631, 3.248, 17.258], [8.368, 2.719, 22.528], [7.988, 7.929, 16.688], [6.677, 9.486, 18.781], [0.713, 7.954, 24.556], [4.169, 8.022, 20.832], [4.29, 4.489, 20.89], [1.756, 1.223, 20.112], [4.522, 4.456, 23.013], [8.401, 7.961, 24.492], [8.365, 9.708, 22.536], [4.228, 6.152, 18.946], [5.642, 2.71, 22.716], [3.152, 0.961, 24.495], [8.371, 6.218, 22.527], [6.935, 7.941, 20.685], [0.398, 6.213, 22.727], [3.057, 2.755, 20.428], [10.409, 7.885, 15.031], [9.455, 4.51, 20.8], [3.154, 7.952, 24.483], [7.112, 6.21, 24.109], [4.217, 0.923, 20.859], [9.778, 4.465, 23.014], [8.943, 4.474, 17.134], [6.309, 4.928, 16.865], [7.106, 2.714, 24.109], [3.119, 6.19, 22.535], [5.366, 7.953, 19.144], [0.216, 0.727, 18.88], [9.778, 7.96, 23.026], [3.112, 9.713, 22.538], [3.113, 2.701, 22.529], [3.152, 4.448, 24.489], [9.778, 0.962, 23.021], [0.711, 0.962, 24.551], [0.708, 4.462, 24.547], [7.109, 9.712, 24.117], [3.297, 9.768, 16.702], [7.337, 2.787, 15.319], [0.39, 2.712, 22.73], [1.863, 9.708, 24.126], [5.962, 7.958, 24.54], [0.391, 9.709, 22.743], [8.253, 2.74, 20.386], [5.544, 4.504, 18.989], [5.957, 4.461, 24.538], [9.609, 2.526, 18.833], [8.398, 4.469, 24.48], [8.086, 6.201, 20.46], [2.865, 9.79, 20.474], [9.501, 7.914, 20.927], [1.824, 4.298, 20.181], [1.861, 6.204, 24.12], [8.429, 7.914, 14.566], [5.228, 8.288, 17.024], [4.521, 0.962, 23.019], [1.634, 7.914, 20.947], [5.959, 0.967, 24.542], [9.591, 0.882, 20.813], [7.078, 1.006, 20.475], [4.53, 7.956, 23.016], [8.276, 2.464, 17.013], [5.637, 9.711, 22.732], [9.477, 9.55, 18.911], [1.862, 2.708, 24.118], [5.644, 6.206, 22.718], [6.982, 2.889, 18.594], [1.836, 0.587, 17.354], [6.736, 4.387, 14.554], [0.292, 4.614, 18.503], [6.629, 9.594, 16.622], [1.343, 9.493, 19.166], [7.844, 6.024, 15.101], [5.572, 1.033, 18.858], [0.319, 7.944, 19.516], [9.289, 6.511, 18.769], [5.072, 0.305, 16.648], [6.766, 6.345, 18.782], [7.549, 0.647, 17.278], [7.327, 7.547, 12.876], [1.378, 6.47, 19.013], [3.112, 8.939, 14.772], [0.955, 3.037, 14.382], [2.633, 6.226, 14.451], [1.263, 2.023, 16.005], [2.471, 0.792, 14.953], [7.85, 6.024, 17.133], [7.308, 9.545, 14.883], [6.93, 4.473, 20.496], [4.302, 2.888, 18.835], [5.058, 4.367, 14.242], [0.749, 5.73, 16.573], [1.468, 7.085, 15.697]]}, "run_times": ["melt and quench of 2 cells with the learned potential PET-MAD, 64 runs (170 atoms): 3,307 to 7,091 s each on 4 vCPUs (AMD EPYC, Intel Xeon).", "r²SCAN relaxation, 127 runs (170 atoms): 112 to 1,051 s each on 16 vCPUs (AMD EPYC, Intel Xeon).", "HSE06 single point, 4 runs (170 atoms): 429 to 949 s each on 16 vCPUs (AMD EPYC, Intel Xeon)."]}